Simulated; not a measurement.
{"formula": "V7O13", "space_group": "P1", "property": "refractive index and optical absorption", "method": {"name": "r²SCAN+U by independent particles, moved to HSE06's gap, without excitons, local fields, phonons or spin–orbit coupling", "program": "dft", "known_error": "We have no test on magnets, and in our tests on 54 other crystals with direct gaps over 1.2 eV, it missed the refractive index measured below the gap by 3% on average."}, "notes": ["HSE06 can hold up moments and open a false gap in a compound that is really a metal, as many with one d electron or a mixed valence are.", "The onsets share the error of HSE06's gap. In our tests on seven magnetic oxides of Ti or V, HSE06's gap was 0.9 to 2.2 eV wider than the measured one.", "Coordinates of k are in the reciprocal axes of the conventional cell.", "The remaining notes are on the crystal's structure and ground state.", "In our tests on oxides, the gap in r²SCAN with a U missed measured ones by 0.5 eV on average, and was about as often too wide as too narrow.", "r²SCAN+U can choose the wrong magnetic order, or give one to a crystal that really has none."], "caution": "Some of these results are doubtful; see the notes after them.", "structure": {"cell": {"a": 5.478, "b": 6.966, "c": 11.205, "alpha": 96.47, "beta": 89.62, "gamma": 108.21}, "sites": [["V", "1a", 0, 0, 0], ["V", "1a", 0.002, 0.2068, 0.2571], ["V", "1a", 0.1692, 0.2186, 0.5595], ["V", "1a", 0.1795, 0.714, 0.567], ["V", "1a", 0.3723, 0.2443, 0.8452], ["V", "1a", 0.4167, 0.7606, 0.8579], ["V", "1a", 0.5748, 0.4688, 0.4107], ["V", "1a", 0.5726, 0.7701, 0.1524], ["V", "1a", 0.5788, 0.9828, 0.413], ["V", "1a", 0.5852, 0.2721, 0.1446], ["V", "1a", 0.7832, 0.4893, 0.698], ["V", "1a", 0.7799, 0.9886, 0.7028], ["V", "1a", 0.9846, 0.5041, 0.9868], ["V", "1a", 0.9957, 0.7079, 0.2637], ["O", "1a", 0.0252, 0.0848, 0.8432], ["O", "1a", 0.0784, 0.9606, 0.5966], ["O", "1a", 0.1191, 0.7772, 0.9526], ["O", "1a", 0.1626, 0.6625, 0.7159], ["O", "1a", 0.2067, 0.7909, 0.3833], ["O", "1a", 0.2466, 0.6526, 0.1484], ["O", "1a", 0.2763, 0.4805, 0.5009], ["O", "1a", 0.2871, 0.4822, 0.9082], ["O", "1a", 0.3326, 0.3232, 0.2607], ["O", "1a", 0.3713, 0.1808, 0.0259], ["O", "1a", 0.4196, 0.3208, 0.6926], ["O", "1a", 0.4636, 0.1885, 0.456], ["O", "1a", 0.4926, 0.0236, 0.8102], ["O", "1a", 0.5418, 0.8827, 0.5618], ["O", "1a", 0.5953, 0.0419, 0.2297], ["O", "1a", 0.6373, 0.8492, 0.997], ["O", "1a", 0.6633, 0.7301, 0.3232], ["O", "1a", 0.6769, 0.718, 0.7582], ["O", "1a", 0.7381, 0.5585, 0.1108], ["O", "1a", 0.7583, 0.4152, 0.8721], ["O", "1a", 0.8197, 0.5643, 0.5336], ["O", "1a", 0.8424, 0.4202, 0.2946], ["O", "1a", 0.8982, 0.2596, 0.6528], ["O", "1a", 0.9179, 0.2553, 0.0811], ["O", "1a", 0.9311, 0.1242, 0.4112], ["O", "1a", 0.9892, 0.9366, 0.1783]], "relaxed_in": "r²SCAN+U (U = 1 eV on V)", "starting_structure": "a calculated one from the Materials Project"}, "values": {"refractive_index_at_long_wavelengths": 3.17, "electronic_permittivity": 10.1, "refractive_index_at_589_nm": 3.03, "refractive_index_at_589_nm_by_polarisation": {"at 52° from c": 3.1, "at 29° from a": 2.86, "at 41° from c": 3.17}, "birefringence_at_long_wavelengths": 0.289, "birefringence_at_589_nm": 0.308, "abbe_number": null, "onset_of_direct_absorption_at_1_per_μm_eV": 1.26, "onset_above_band_gap_eV": 0.07, "onset_of_direct_absorption_at_10_per_μm_eV": 1.41, "direct_absorption_at_589_nm_per_μm": 40, "efficiency_of_an_ideal_solar_cell_0.5_μm_thick_by_direct_absorption_percent": 30.3}, "ground_state": {"method": "r²SCAN+U", "program": "dft", "energy_above_hull_meV_per_atom": 4, "magnetic_order": "ferromagnetic"}, "notes_on_the_results": {"notes": ["Every transition is moved up by 0.99 eV, which makes the least direct gap 1.26 eV, as in HSE06. The band gap in HSE06 is 1.18 eV, and without phonons nothing is absorbed between the two.", "The transition across r²SCAN+U's least direct gap, at a point near k = (−0.44, 0.02, 0.06), is weak: its Kane energy 2|p|²/m is 0.01 eV, as a mean over polarisations. No transition at that point up to 3.0 eV higher has a mean Kane energy of 1 eV.", "The polarisations' onsets lie close together: their spread, from where one reaches 1 per μm to where all do, is 0.02 eV.", "Up to 8 eV, the mean ε₂, smoothed by 0.1 eV, has peaks of 11 at 2.0 eV and 6.5 at 5.7 eV.", "Light of 589 nm lies above the direct gap, so the index there is the real part of a complex one, which we haven't tested and which can change fast with the wavelength. The mean index doesn't rise from 656 nm to 486, where it is 3.51 and 2.18, so it has no Abbe number.", "Sunlight (AM1.5G) offers 40.8 mA/cm² above the band gap of 1.18 eV, of which a film 500 nm thick on a mirror, with no reflection at its front, absorbs 37.1 by direct transitions. With only the radiative loss of a perfect absorber with that gap, a film's efficiency would be 30.3%. That is as uncertain as the absorption near the edge.", "The shift exceeds the gap that it corrects, so the strength of the absorption near the edge is uncertain. Where that absorption is strong, the index is uncertain too, even at long wavelengths. In a magnet one shift for all transitions is crude, and those within an ion's own shell, which colour many such crystals, are missing."]}, "run_times": {"this_property": ["HSE06 single point with band energies (40 atoms, 24 k-points, bands at 7 k-points, spin-polarised): 3.3 min on 32 vCPUs (AMD EPYC).", "r²SCAN+U single point with independent-particle optics (40 atoms, 105 k-points, 346 bands, k·p interpolation between the k-points, spin-polarised): 7.5 min on 16 vCPUs (AMD EPYC).", "r²SCAN+U single point with independent-particle optics (40 atoms, 105 k-points, 1 k-point for the optics, 115 empty bands, spin-polarised): 9.7 min on 16 vCPUs (AMD EPYC).", "Together these used 6.3 vCPU-hours."]}}